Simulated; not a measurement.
{"formula": "Al2SeS2", "space_group": "C2/m", "property": "phonon spectrum", "method": {"name": "harmonic phonons by finite displacements in r²SCAN+rVV10", "program": "The DFT code for the forces and phonopy 4.13 for the interpolation, with our own scripts for the force constants and sums", "known_error": "In our tests of r²SCAN on insulators without moments, the highest optical frequency at Γ, without any longitudinal shift, was typically 1.3% from the measured one (91 crystals) and the entropy at 298 K 1.2% (62), with nine in ten within about 6 and 4%, but one soft polar mode was 30% too low."}, "notes": ["The force constants are from frozen waves at 6 distinct wavevectors, on a superlattice that is at least 7 Å across.", "The LO–TO splitting is from Born charges and ε∞ found by perturbation theory with r²SCAN.", "The optical frequencies at Γ are without the shift of the longitudinal modes.", "The sums over the modes are given whether or not the crystal survives to each temperature, and leave out anharmonicity and thermal expansion.", "An instability between the calculated wavevectors could be missed, as could a weak one to a uniform strain.", "The Debye temperature is that of a Debye spectrum with the same mean frequency, and can lie far from the usual one, which rests on the sound waves.", "The dispersion's lines are in the reciprocal axes of the conventional cell, and run from Γ up to the wave that doubles the primitive cell. A point with * is interpolated, which is least sure for the lowest branches, and can make a real mode imaginary. At ζ = 0 the longitudinal modes have their shift for that direction. On a superlattice under 10 Å across, a low mode with * can be off by half or more, as one was in our test of HfVGe.", "Wavevectors q are in the reciprocal axes of the conventional cell.", "The remaining notes are on the crystal's structure and ground state.", "The gap in r²SCAN+rVV10 is typically 20 to 30% too narrow, by our tests."], "caution": "Some of these results are doubtful; see the notes after them.", "structure": {"cell": {"a": 19.707, "b": 3.573, "c": 6.043, "beta": 93.11}, "sites": [["Al", "4i", 0.1159, 0, 0.4247], ["Al", "4i", 0.3455, 0, 0.9915], ["Se", "4i", 0.2195, 0, 0.2323], ["S", "4i", 0.1094, 0, 0.7897], ["S", "4i", 0.4362, 0, 0.7384]], "relaxed_in": "r²SCAN+rVV10", "starting_structure": "a calculated one from the Alexandria database"}, "values": {"has_imaginary_modes": null, "highest_frequency_cm-1": 551, "optical_frequencies_at_gamma_cm-1": [50, 58, 59, 99, 110, 113, 117, 166, 170, 173, 191, 213, 225, 257, 266, 282, 285, 341, 343, 399, 404, 414, 423, 423, 444, 494, 503], "highest_longitudinal_frequency_at_gamma_cm-1": 551, "frequencies_at_zone_boundary_cm-1": {"q = (1, 0, 0)": [14, 24, 42, 43, 50, 54, 99, 112, 114, 116, 169, 169, 171, 192, 213, 230, 260, 265, 282, 297, 341, 343, 404, 407, 423, 423, 441, 444, 496, 499], "q = (0, 0, 1/2)": [47, 56, 63, 67, 70, 78, 126, 131, 147, 149, 158, 163, 163, 173, 208, 221, 271, 277, 293, 298, 342, 343, 367, 382, 421, 421, 439, 443, 528, 544], "q = (1, 0, 1/2)": [57, 60, 65, 66, 66, 79, 129, 129, 146, 152, 156, 160, 164, 172, 208, 221, 267, 280, 294, 297, 342, 343, 359, 387, 421, 421, 440, 443, 530, 534], "q = (1/2, 1/2, 0)": [102, 105, 122, 125, 128, 130, 146, 149, 163, 164, 202, 206, 212, 213, 226, 227, 264, 269, 298, 300, 338, 338, 349, 350, 430, 430, 447, 457, 487, 487], "q = (1/2, 1/2, 1/2)": [107, 109, 116, 116, 128, 130, 136, 139, 155, 155, 181, 184, 211, 211, 227, 228, 262, 263, 271, 273, 342, 342, 395, 397, 418, 418, 460, 460, 491, 493]}, "dispersion_cm-1": {"(ζ, 0, 0)": {"ζ = 0": [0, 0, 0, 50, 58, 59, 99, 110, 113, 117, 166, 170, 173, 193, 213, 229, 259, 266, 285, 296, 341, 343, 399, 412, 423, 423, 441, 444, 494, 503], "ζ = 1/2*": [10, 16, 25, 47, 57, 57, 99, 111, 113, 117, 167, 170, 172, 193, 213, 229, 260, 265, 283, 296, 341, 343, 400, 410, 423, 423, 441, 444, 495, 502], "ζ = 1": [14, 24, 42, 43, 50, 54, 99, 112, 114, 116, 169, 169, 171, 192, 213, 230, 260, 265, 282, 297, 341, 343, 404, 407, 423, 423, 441, 444, 496, 499]}, "(0, ζ, 0)": {"ζ = 0": [0, 0, 0, 50, 58, 59, 99, 110, 117, 117, 166, 170, 175, 191, 213, 225, 257, 266, 282, 285, 343, 375, 399, 404, 414, 423, 444, 488, 494, 503], "ζ = 1/2*": [103, 104, 122, 125, 128, 130, 146, 149, 162, 164, 202, 206, 212, 213, 226, 227, 264, 269, 297, 301, 338, 338, 349, 350, 430, 430, 447, 457, 487, 487], "ζ = 1": [14, 24, 42, 43, 50, 54, 99, 112, 114, 116, 169, 169, 171, 192, 213, 230, 260, 265, 282, 297, 341, 343, 404, 407, 423, 423, 441, 444, 496, 499]}, "(0, 0, ζ)": {"ζ = 0": [0, 0, 0, 50, 58, 59, 101, 110, 113, 117, 166, 170, 173, 191, 213, 226, 260, 266, 285, 313, 341, 343, 399, 404, 423, 423, 438, 444, 494, 551], "ζ = 1/4*": [27, 42, 57, 65, 66, 85, 105, 119, 119, 122, 162, 171, 171, 188, 210, 223, 265, 268, 289, 310, 342, 343, 378, 403, 422, 422, 429, 448, 512, 548], "ζ = 1/2": [47, 56, 63, 67, 70, 78, 126, 131, 147, 149, 158, 163, 163, 173, 208, 221, 271, 277, 293, 298, 342, 343, 367, 382, 421, 421, 439, 443, 528, 544]}}, "density_of_states": {"bin_width_cm-1": 40, "percent_of_modes": [1, 7, 12, 13, 10, 12, 9, 5, 7, 6, 8, 6, 6, 1]}, "mean_frequency_cm-1": 253, "mean_frequency_by_element_cm-1": {"Al": 298, "Se": 147, "S": 261}, "debye_temperature_of_the_mean_frequency_K": 486, "widest_gap_cm-1": 18, "branch_groups": [{"branches": 16, "range_cm-1": [0, 238], "kinetic_energy_percent": {"S": 38, "Se": 33, "Al": 29}}, {"branches": 14, "range_cm-1": [256, 551], "kinetic_energy_percent": {"Al": 53, "S": 42}}], "zero_point_energy_meV_per_atom": 47.1, "vibrational_free_energy_meV_per_atom": {"50 K": 47, "100 K": 44, "200 K": 31, "298 K": 8, "600 K": -102, "1000 K": -305}, "vibrational_entropy_J_per_K_mol_atoms": {"50 K": 2.4, "100 K": 7.7, "200 K": 18.1, "298 K": 26.2, "600 K": 42.3, "1000 K": 54.7}, "isochoric_heat_capacity_J_per_K_mol_atoms": {"50 K": 4.7, "100 K": 11.2, "200 K": 18.6, "298 K": 21.6, "600 K": 24.0, "1000 K": 24.6}, "isochoric_specific_heat_at_298_K_J_per_g_K": 0.547, "mean_on_site_force_constant_N_per_m": {"Al": 172, "Se": 128, "S": 160}, "rms_displacement_along_one_axis_at_298_K_Å": null, "rms_displacement_along_one_axis_at_0_K_Å": null, "rms_displacement_by_axis_at_298_K_Å": null}, "ground_state": {"method": "r²SCAN+rVV10", "program": "dft", "energy_above_hull_meV_per_atom": 50, "magnetic_order": "none"}, "notes_on_the_results": {"notes": ["The zone's boundary is listed only where a wave doubles the cell. The softest mode there has 42% of its kinetic energy on Se, 31% on S and 27% on Al, and moves the atoms mostly along c.", "A mode at Γ or on the zone's boundary is too soft, beside the calculation's noise, to be sure of its frequency or that it's real, so the displacements are unsettled and may be far off, and the sums at 50 to 200 K are less sure than the rest.", "The remaining notes are on the crystal's structure and ground state.", "Another structure of this formula, one from OQMD in space group I4_1md, lies 30 meV per atom below the crystal."]}, "run_times": {"this_property": ["r²SCAN+rVV10 single point (10 atoms, 120 k-points): 27 s on 4 vCPUs (Intel Xeon).", "r²SCAN+rVV10 single point, 82 runs: from 5 s (10 atoms, 120 k-points) to 28 s (20 atoms, 60 k-points) on 16 vCPUs, summing to 19 min.", "r²SCAN DFPT permittivity and Born charges with their ground state (10 atoms, 80 k-points, further k-points of its own for the field's response): 26 s on 16 vCPUs (Intel Xeon).", "phonopy, phonon spectrum and thermal properties from given force constants (10 atoms): 4 s on 4 vCPUs (AMD EPYC).", "phonopy, phonon density of states from given force constants (10 atoms): 4 s on 4 vCPUs (AMD EPYC).", "phonopy, phonon dispersion from given force constants (10 atoms): 2 s on 4 vCPUs (AMD EPYC).", "Together these used 5.3 vCPU-hours."]}}